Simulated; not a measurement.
{"formula": "CuAs2O4", "space_group": "P4_2/mbc", "property": "the optical frequencies, with the atoms that move in each", "method": {"name": "lattice dynamics at Γ, starting from the crystal as relaxed in revPBE", "program": "our DFT code", "run_in": "revPBE", "as_run": ["Our DFT code calculated the vibrations at Γ by perturbation theory in revPBE, for the relaxed crystal, in its magnetic order."], "in_general": "The harmonic frequencies at the zone centre of the primitive cell are calculated in the ground state's own method and magnetic order, for a metal or an insulator. They leave out the longitudinal shift, anharmonicity and the rest of the zone, so they can't show that a crystal is stable. Against 15 or more crystals' measurements, r²SCAN's and HSE06's highest frequency was typically 2 or 3% off, more if soft. Our DFT code gives the force constants, or VASP the forces on displaced atoms, from which our own scripts take them. The scripts impose the crystal's symmetry and the acoustic sum rule, and find the modes."}, "notes": ["Our DFT code calculated the vibrations at Γ by perturbation theory in revPBE, for the relaxed crystal, in its magnetic order."], "caution": "Some of these results are doubtful; see the notes after them.", "structure": {"cell": {"a": 10.823, "c": 5.701}, "sites": [["Cu", "4d", 0, 0.5, 0.25], ["As", "8h", 0.1333, 0.2542, 0], ["O", "8g", 0.2591, 0.7591, 0.25], ["O", "8h", 0.0879, 0.4162, 0]], "relaxed_in": "revPBE", "starting_structure": "a measured one from the Crystallography Open Database"}, "values": {"lowest_optical_vibration_at_Γ_in_cm⁻¹": -19, "highest_vibration_at_Γ_without_the_longitudinal_shift_in_cm⁻¹": 736}, "notes_on_the_results": {"notes": ["Optical vibrations at Γ in cm⁻¹, each with the element that has the largest share of its kinetic energy: 19i (×2, 50% O), 18i (81% O), 8 (74% As), 9 (78% O), 13 (×2, 49% As), 14 (59% As), 17 (74% As), 30 (×2, 45% As), 69 (×2, 67% O), 79 (52% O), 84 (51% O), 87 (×2, 64% O), 100 (55% As), 102 (54% As), 111 (×2, 97% Cu), 143 (45% Cu), 143 (44% Cu), 152 (59% As), 153 (59% As), 167 (×2, 59% Cu), 169 (×2, 55% As), 182 (42% O), 183 (42% O), 226 (×2, 39% As), 227 (66% As), 228 (66% As), 234 (×2, 74% O), 249 (×2, 46% As), 266 (68% O), 274 (66% O), 320 (×2, 81% O), 326 (55% As), 328 (54% As), 356 (×2, 41% As), 370 (46% Cu), 374 (43% Cu), 403 (×2, 99% O), 413 (66% O), 414 (×2, 67% O), 415 (67% O), 426 (85% O), 427 (85% O), 427 (×2, 84% O), 455 (77% O), 455 (×2, 73% O), 470 (77% O), 519 (×2, 88% O), 524 (75% O), 524 (75% O), 531 (99% O), 531 (100% O), 546 (×2, 92% O), 582 (90% O), 582 (90% O), 649 (×2, 88% O), 705 (91% O), 712 (91% O), 716 (×2, 91% O), 722 (91% O), 736 (90% O). In a polar crystal these are the transverse frequencies.", "The lowest frequency is too near zero to tell whether the crystal would distort, since for such a vibration a real one under 25 cm⁻¹ can't be told from an imaginary one.", "By site, the lowest vibration's kinetic energy is 50% O1 and 47% As.", "With an imaginary vibration, no element's frequency in step with its copies is given, nor the root mean square of all."], "on_the_method": {"caveats": ["The lowest frequency is too near zero to tell whether the crystal would distort, since for such a vibration a real one under 25 cm⁻¹ can't be told from an imaginary one."]}}, "run_times": {"this_calculation": ["Our DFT code, revPBE DFPT Γ-point phonons with their ground state (28 atoms, 32 k-points, spin-polarised): 42 min on 16 vCPUs (Intel Xeon).", "Our DFT code, revPBE DFPT Γ-point phonons with their ground state (28 atoms, 160 k-points, spin-polarised): 78 min on 32 vCPUs (AMD EPYC).", "Together these used 52 vCPU-hours."]}}